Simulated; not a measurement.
{"formula": "ZnWO4", "space_group": "C2/c", "property": "electronic permittivity and Born charges", "method": {"name": "HSE06 perturbation theory, with the ions held, on the structure from r²SCAN+rVV10", "program": "dft", "known_error": "In our tests of HSE06 on 19 crystals without moments, the electronic permittivity was typically 2% from the measured one, and at worst 35% too low."}, "notes": ["The indices and the reflectance, at normal incidence, hold well below the gap and above the vibrations, and the polarisability is by Clausius and Mossotti's relation. A single permittivity is a mean over directions, and the single index and the reflectance follow from the mean electronic permittivity. The principal indices are listed lowest first, and the birefringence is their spread.", "Tensors have x along a and y in the plane of a and b, and a Born tensor is that of the atom at its site's listed position, with a row for each direction of the field. An element's sites are numbered in the structure's order.", "The structure's stability wasn't tested in HSE06.", "The values leave out spin–orbit coupling.", "The remaining notes are on the crystal's structure and ground state.", "In a wide-gap oxide of Ti, V, Nb, Ta, Mo or W, the gap in r²SCAN+rVV10 is typically 0 to 15% below the measured edge of absorption, by our tests."], "caution": "The crystal's structure or ground state is in some doubt; see the notes after the results.", "structure": {"cell": {"a": 6.424, "b": 12.383, "c": 4.757, "beta": 131.7}, "sites": [["Zn", "4e", 0, 0.119, 0.25], ["W", "4e", 0, 0.5914, 0.25], ["O", "8f", 0.2251, 0.4551, 0.2557], ["O", "8f", 0.2282, 0.3222, 0.7672]], "relaxed_in": "r²SCAN+rVV10", "starting_structure": "a calculated one from the Alexandria database"}, "values": {"electronic_permittivity": 4.01, "refractive_index": 2.0, "principal_refractive_indices": [1.862, 1.992, 2.141], "birefringence": 0.28, "reflectance_below_the_gap": 0.111, "electronic_polarisability_Å3_per_formula_unit": 8.44, "electronic_permittivity_tensor": [[4.43, 0, -0.27], [0, 3.47, 0], [-0.27, 0, 4.12]], "born_charges_e": [{"site": "Zn", "mean": 2.54, "tensor": [[3.17, 0, 0.03], [0, 1.64, 0], [0.28, 0, 2.82]]}, {"site": "W", "mean": 5.63, "tensor": [[6.26, 0, -0.93], [0, 4.76, 0], [-1.27, 0, 5.86]]}, {"site": "O1", "mean": -2.2, "tensor": [[-1.67, 0.76, 0.48], [0.42, -1.51, -0.5], [0.38, -0.63, -3.4]]}, {"site": "O2", "mean": -1.89, "tensor": [[-3.04, 0.98, -0.03], [1.0, -1.68, 0.03], [0.12, 0.13, -0.94]]}]}, "measured": ["Measured on ZnWO4 (P2/c): refractive index 2.19 (single crystal, at 633 nm).", "Measured on ZnWO4 (P2/c): refractive index 2.2."], "ground_state": {"method": "r²SCAN+rVV10", "program": "dft", "energy_above_hull_meV_per_atom": 67, "magnetic_order": "none"}, "notes_on_the_results": {"notes": ["Light that passes straight through the layers has indices of 1.992 and 2.141, which differ by 0.150.", "The remaining notes are on the crystal's structure and ground state.", "The crystal lies 67 meV per atom above another structure of this formula, a measured one (COD 1520641) in space group P2/c."]}, "run_times": {"this_property": ["HSE06 single point (12 atoms, 16 k-points): 9 s on 16 vCPUs (AMD EPYC).", "HSE06 DFPT permittivity and Born charges with their ground state, 2 runs (12 atoms): 4.2 min (16 k-points) and 8.0 min (75 k-points) on 16 vCPUs (AMD EPYC).", "Together these used 3.3 vCPU-hours."]}}